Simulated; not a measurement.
{"formula": "CO2", "space_group": "P4_2/mnm", "property": "electric field gradients and quadrupole couplings", "method": {"name": "r²SCAN+rVV10", "program": "dft", "known_error": "In our tests on 74 crystals, 83 quadrupole couplings of various elements lay typically 10% from the measured ones, and within 25% four times in five, though small ones can be far off."}, "notes": ["The gradients are for atoms at rest. Vzz is the tensor's principal value of largest size. A coupling is the size of eQVzz/h, for the isotope's tabulated quadrupole moment Q (Stone, IAEA, INDC(NDS)-0833, 2021).", "The remaining notes are on the crystal's structure and ground state.", "In a crystal of molecules, the gap in r²SCAN+rVV10 was typically 35 to 45% narrower than by G₀W₀ in our tests."], "caution": "The crystal's structure or ground state is in some doubt; see the notes after the results.", "structure": {"cell": {"a": 4.193, "c": 4.604}, "sites": [["C", "2a", 0, 0, 0], ["O", "4f", 0.1957, 0.1957, 0]], "relaxed_in": "r²SCAN+rVV10", "starting_structure": "a calculated one from the Materials Project"}, "values": {"sites": {"C": {"Vzz_1e21_V_per_m2": -3.56, "asymmetry": 0.05}, "O": {"Vzz_1e21_V_per_m2": 7.44, "asymmetry": 0.06, "Vzz_axis": "at right angles to c (towards a neighbouring C)", "isotope": "17O", "quadrupole_coupling_size_MHz": 4.61, "highest_NQR_line_MHz": 1.38}}}, "ground_state": {"method": "r²SCAN+rVV10", "program": "dft", "energy_above_hull_meV_per_atom": 9, "magnetic_order": "none"}, "notes_on_the_results": {"notes": ["Among the atoms of O, Vzz lies along 2 different directions.", "By Löwdin's projections, O's p orbital along the axis of Vzz holds 1.50 electrons, and the two across it 1.57 each on average. These counts move charge from anions to cations, so they compare only between sites with like neighbours, and to about 0.03 electron. In our tests an imbalance of under 0.2 electron followed the gradient poorly.", "The remaining notes are on the crystal's structure and ground state.", "The crystal lies 9 meV per atom above another structure of this formula, a measured one (COD 9007643) in space group Pa-3."]}, "run_times": {"this_property": ["r²SCAN+rVV10 single point with electric field gradients (6 atoms, 490 k-points): 4 s on 4 vCPUs (Intel Xeon).", "r²SCAN+rVV10 single point (6 atoms, 490 k-points): 5 s on 4 vCPUs (Intel Xeon).", "Together these used 36 vCPU-seconds."]}}